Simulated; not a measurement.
{"formula": "Pb0.867Rh0.133Se", "space_group": "Fm-3m", "property": "random alloy", "of": {"alloy": "Pb1-xRhxSe", "x": 0.133}, "method": {"name": "r²SCAN+rVV10 on a special quasirandom cell of 60 atoms, at 0 K and without the entropy of mixing; the gap is HSE06's without spin–orbit coupling, from that cell's highest filled level to its lowest empty one", "program": "The DFT code, and icet 4.0 for the arrangement", "known_error": "In our one test on a magnet of a 4d or 5d metal HSE06's gap was about 2 eV wider than the measured one, and in 44 magnetic insulators of 3d metals it missed by 0.7 eV on average."}, "notes": ["The gap is that of one small arrangement, whose outermost levels may lie on a few atoms, so it can differ in a larger cell.", "Without a U, r²SCAN's gap in a compound with moments on an open d shell can be several times too narrow, or missing.", "HSE06 can hold up the moments of an open d shell, and open a false gap in a compound that is really a metal, or make a real gap far too wide.", "Spin–orbit coupling is left out, though it is strong on Rh, and can change or remove the moments, and with them the order and any gap.", "The cell holds only 4 Rh atoms, so it is a rough stand-in for a random alloy.", "The distances are means over each shared site's 6 nearest atoms in the structure that is given, and leave out any bond that the cell has formed since.", "The formation energy is relative to fcc Pb, fcc Rh and trigonal Se."], "caution": "Some of these results are doubtful; see the notes after them.", "structure": {"cell": {"a": 6.028}, "sites": [[{"Pb": 0.867, "Rh": 0.133}, "4a", 0, 0, 0], ["Se", "4b", 0.5, 0.5, 0.5]], "relaxed_in": "r²SCAN+rVV10", "starting_structure": "one between the relaxed PbSe and RhSe, both begun in the structure of PbSe, which is a measured one from the Crystallography Open Database"}, "values": {"band_gap_eV": 0.56, "mixing_energy_meV_per_atom": 51.6, "interaction_parameter_eV_per_shared_site": 0.894, "formation_energy_eV_per_atom": -0.543, "net_spin_moment_μB_per_atom": 0.03, "mean_sizes_of_spin_moments_in_atomic_spheres_μB": {"Rh": 0.32}, "density_g_per_cm3": 8.26, "volume_Å3_per_atom": 27.36, "volume_above_vegards_law_percent": 1.2, "mean_lengths_of_the_given_structures_bonds_Å": {"Pb–Se": 3.09, "Rh–Se": 2.72}}, "ground_state": {"method": "r²SCAN+rVV10", "program": "dft", "energy_above_hull_meV_per_atom": 95}, "notes_on_the_results": {"notes": ["The cell didn't keep the structure that is given, since its atoms moved up to 1.2 Å from their sites, so its values are those of a distorted form.", "By a learned potential, RhSe would distort in this structure and gain 187 meV per atom. Its energy and volume leave that out, while the alloy's cell was free to distort, so the mixing energy may be too low, and the departure from Vegard's law may be the distortion's.", "Among measured and predicted phases the hull is of PbSe (Fm-3m), Rh2Se3 (Pbcn) and Rh3Pb2Se2 (R-3m), and lies 43 meV per atom below the end members in this structure, from which the mixing energy is taken.", "Neither end member was found to have moments, and the cell was started with parallel spins on Rh. Another cell, which was started without spin, gave a mixing energy of 54.9 meV per atom, at x = 0.133. No other start was tried, so a lower state may exist.", "The structure is the supercell's average, in PbSe's symmetry, and the atoms lie up to 1.19 Å from its sites. A learned potential took the relaxation's first steps, and DFT finished it."]}, "run_times": {"this_property": ["r²SCAN+rVV10 single point, 4 runs (2 atoms): from 3 s (6×6×6 k-mesh, spin-polarised) to 20 s (1,920 k-points) on 4 vCPUs (AMD EPYC), summing to 29 s.", "r²SCAN+rVV10 relaxation (2 atoms, 7×7×7 k-mesh, 4 steps): 10 s on 4 vCPUs (AMD EPYC 7R43).", "r²SCAN+rVV10 single point with band energies, 2 runs (2 atoms, 7×7×7 k-mesh): 3 s (bands at 73 k-points) and 3 s (bands at 3 k-points) on 4 vCPUs (Intel Xeon 6975P-C).", "r²SCAN+rVV10+SOC single point with band energies (2 atoms, 6×6×6 k-mesh, bands at 6 k-points): 4 s on 4 vCPUs (AMD EPYC 9R45).", "r²SCAN+rVV10+SOC single point with density of states (2 atoms, 13×13×13 k-mesh): 9 s on 4 vCPUs (AMD EPYC).", "The learned potential PET-MAD, first guess at the structure, which DFT may not use (2 atoms): 16 s on 4 vCPUs (AMD EPYC).", "r²SCAN+rVV10 single point, 9 runs: from 5 s (2 atoms, 7×7×7 k-mesh, spin-polarised) to 12 s (2 atoms, 1,920 k-points) on 4 vCPUs (Intel Xeon), summing to 67 s.", "r²SCAN+rVV10 single point, 2 runs (60 atoms, 4×4×4 k-mesh): 5.7 min and 12 min (spin-polarised) on 16 vCPUs (Intel Xeon).", "r²SCAN+rVV10 relaxation, 5 runs (2 atoms): from 7 s (10×10×10 k-mesh, 2 steps) to 21 s (9×9×9 k-mesh, spin-polarised, 8 steps) on 4 vCPUs (Intel Xeon), summing to 65 s.", "r²SCAN+rVV10 relaxation, 6 runs: from 5 s (2 atoms, 18×18×18 k-mesh, spin-polarised, 4 steps) to 11 min (60 atoms, 3×3×3 k-mesh, 7 steps) on 16 vCPUs, summing to 17 min.", "r²SCAN+rVV10 single point with band energies (2 atoms, 11×11×11 k-mesh, bands at 199 k-points): 9 s on 4 vCPUs (Intel Xeon).", "r²SCAN+rVV10 single point with band energies, 2 runs (60 atoms, 4×4×4 k-mesh, spin-polarised): 25 min (bands at 80 k-points) and 26 min (bands at 37 k-points) on 16 vCPUs (Intel Xeon).", "The learned potential PET-OMat, relaxations of the shaken end members, with the choice of their supercell (60 atoms): 2.1 min on 4 vCPUs (AMD EPYC).", "icet and the learned potential PET-OMat, search for a special quasirandom structure, and its relaxation to start DFT from (60 atoms): 43 s on 4 vCPUs (Intel Xeon).", "r²SCAN+rVV10 relaxation, unconverged (60 atoms, 3×3×3 k-mesh, spin-polarised, 6 steps): 24 min on 16 vCPUs (Intel Xeon).", "HSE06 single point with band energies, 2 runs (60 atoms, 8 k-points, bands at 3 k-points, spin-polarised): 13 to 17 min each on 32 vCPUs (Intel Xeon).", "PBEsol+U single point, 2 runs (60 atoms, 2 k-points, spin-polarised): 86 s to 1.8 min each on 4 vCPUs (Intel Xeon).", "PBEsol+U search for the lowest filling of the orbitals (60 atoms, 2 k-points, spin-polarised, light settings): 6.8 min on 16 vCPUs (Intel Xeon).", "Together these used 47 vCPU-hours.", "Of these, the runs added for a random alloy's supercell (methods run: r²SCAN+rVV10, a learned potential, HSE06, PBEsol+U) used 47 vCPU-hours.", "A calculation may also rest on runs that weren't added for it.", "Its runs, timed or not, include those on its pure end members."]}}